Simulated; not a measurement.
{"formula": "Ca2Si", "space_group": "Pnma", "property": "Seebeck coefficient against doping and temperature", "of": {"carriers": "holes"}, "method": {"name": "Boltzmann equation at a constant relaxation time, on r²SCAN's bands with spin–orbit coupling", "program": "The DFT code and BoltzTraP2 26.3.1", "known_error": "In our tests on 18 doped crystals with gaps under 1 eV in r²SCAN, it missed 76 measured coefficients by 24 μV/K in the median, and nine in ten by under 100. Our checks add no k-points between the lines that a note describes, so a value can occasionally be off by several times what they show, above all where many bands cross near an edge, as in a supercell."}, "notes": ["The undoped values hang on the gap, and the coefficient above all on the assumption that electrons and holes have the same relaxation time. At 300 K they hold only for a perfect crystal, since a real one's defects can outnumber so few carriers.", "Each mass is that of one parabolic band with as many holes and the same conductivity or Seebeck coefficient. Those are of the holes alone, and count the undoped crystal's own among them.", "The values without an axis are for grains of all orientations side by side.", "While one sign of carrier conducts, the coefficient depends on how the relaxation time changes with energy, and not on its length. The second set of values has scattering in proportion to the density of states, which in doped crystals missed measurements by more, nearly always falling short, and sometimes had the wrong sign.", "The highest power factor is sought among the dopings of 10¹⁷ to 10²¹ per cm³ that give the coefficient the carriers' own sign, and leave the Fermi level within 0.5 eV of the gap.", "Doping only moves the Fermi level in the static crystal's bands, which is crude at 10²¹ per cm³. Phonon drag and polarons are left out, and whether the crystal can be so doped or so heated isn't calculated."], "caution": "Some of these results are doubtful; see the notes after them.", "values": {"net_doping_per_cm3": [1e+18, 1e+19, 1e+20, 1e+21], "seebeck_coefficient_microvolt_per_K": {"300 K": [470, 276, 108, 24], "600 K": [461, 367, 182, 62], "900 K": [-110, 285, 244, 104]}, "seebeck_coefficient_with_scattering_by_density_of_states_microvolt_per_K": {"300 K": [419, 225, 64, -27], "600 K": [252, 304, 122, -21], "900 K": [-233, 97, 168, 8]}, "seebeck_coefficient_by_axis_microvolt_per_K": {"a": {"300 K": [467, 272, 103, 8], "600 K": [529, 358, 171, 28], "900 K": [204, 366, 221, 58]}, "b": {"300 K": [485, 290, 124, null], "600 K": [156, 397, 222, 135], "900 K": [-350, 61, 313, 192]}, "c": {"300 K": [487, 293, 124, null], "600 K": [448, 393, 210, 91], "900 K": [-215, 254, 276, 133]}}, "conductivity_over_relaxation_time_1e18_per_ohm_m_s": {"300 K": [0.05, 0.49, 4.3, 21], "600 K": [0.045, 0.39, 3.6, 19], "900 K": [0.25, 0.36, 2.6, 16]}, "conductivity_over_relaxation_time_by_axis_1e18_per_ohm_m_s": {"a": {"300 K": [0.12, 1.2, 10, 40], "600 K": [0.096, 0.9, 8.0, 34], "900 K": [0.29, 0.68, 5.5, 27]}, "b": {"300 K": [0.014, 0.14, 1.4, null], "600 K": [0.021, 0.13, 1.3, 12], "900 K": [0.33, 0.22, 1.2, 11]}, "c": {"300 K": [0.015, 0.15, 1.5, null], "600 K": [0.017, 0.14, 1.4, 10], "900 K": [0.14, 0.16, 1.2, 8.8]}}, "undoped_seebeck_coefficient_microvolt_per_K": {"300 K": -282, "600 K": -186, "900 K": -176}, "undoped_seebeck_coefficient_with_scattering_by_density_of_states_microvolt_per_K": {"300 K": -720, "600 K": -384, "900 K": -258}, "undoped_seebeck_coefficient_by_axis_microvolt_per_K": {"a": {"300 K": 569, "600 K": 286, "900 K": 140}, "b": {"300 K": -902, "600 K": -507, "900 K": -373}, "c": {"300 K": -427, "600 K": -294, "900 K": -276}}, "undoped_conductivity_over_relaxation_time_1e18_per_ohm_m_s": {"300 K": 5.1e-05, "600 K": 0.025, "900 K": 0.27}, "undoped_conductivity_over_relaxation_time_by_axis_1e18_per_ohm_m_s": {"a": {"300 K": 5.8e-05, "600 K": 0.027, "900 K": 0.28}, "b": {"300 K": 7.5e-05, "600 K": 0.037, "900 K": 0.37}, "c": {"300 K": 1.9e-05, "600 K": 0.011, "900 K": 0.15}}, "undoped_carriers_of_each_sign_per_cm3": {"300 K": 360000000000000.0, "600 K": 2.1e+17, "900 K": 2.9e+18}, "fermi_level_below_the_valence_band_top_eV": {"300 K": [-0.08, -0.02, 0.08, 0.29], "600 K": [-0.22, -0.1, 0.04, 0.26], "900 K": [-0.3, -0.21, -0.03, 0.21]}, "conductivity_mass_in_electron_masses": {"300 K": [0.56, 0.57, 0.66, 1.3], "600 K": [0.71, 0.72, 0.79, 1.5], "900 K": [0.98, 0.99, 1.1, 1.8]}, "seebeck_mass_in_electron_masses": {"300 K": [0.84, 0.84, 0.85, 0.8], "600 K": [0.87, 0.87, 0.89, 1.1], "900 K": [0.99, 0.99, 1.0, 1.3]}, "highest_power_factor_over_relaxation_time_1e10_W_per_m_K2_s": {"300 K": 5.3, "600 K": 12, "900 K": 19}, "doping_at_that_power_factor_per_cm3": {"300 K": 5e+19, "600 K": 1e+20, "900 K": 3e+20}, "seebeck_coefficient_at_that_power_factor_microvolt_per_K": {"300 K": 147, "600 K": 158, "900 K": 159}, "gap_of_these_bands_eV": 0.54}, "structure": {"cell": {"a": 7.619, "b": 4.815, "c": 9.007}, "sites": [["Ca", "4c", 0.0194, 0.25, 0.1776], ["Ca", "4c", 0.1537, 0.25, 0.5751], ["Si", "4c", 0.2534, 0.25, 0.8958]], "relaxed_in": "r²SCAN", "starting_structure": "a calculated one from the Materials Project"}, "ground_state": {"method": "r²SCAN", "program": "dft", "energy_above_hull_meV_per_atom": 0, "magnetic_order": "none"}, "notes_on_the_results": {"notes": ["The undoped crystal's own electrons and holes change the coefficient by 10 μV/K or more up to 10¹⁸ per cm³ at 600 K and up to 10¹⁹ at 900 K, and the second set's often at heavier doping and lower temperature too. Those values, of which some even have their sign reversed, hang on the gap, and on giving electrons and holes the same relaxation time. r²SCAN usually makes a gap too narrow. HSE06 gives these bands a gap of 0.71 eV.", "The bands have a gap of 0.54 eV, against a gap of 0.54 eV without spin–orbit coupling.", "Within 0.3 eV of their top, the valence bands have maxima at Γ (one valley).", "The sums count the calculated bands' states within 1.2 eV of the band edges, with BoltzTraP2's limit on the Fermi function's argument (fd._FD_XMAX) set to 60. For the second set, our script finds the mean squared velocity at each energy in bins of 0.005 meV, on up to eight randomly shifted k-meshes.", "BoltzTraP2 interpolated the bands from 620 k-points that symmetry leaves distinct, and misses further points near the edges by about 1 meV. The crystal's lattice planes lie up to 9.0 Å apart, so each k-point near a band edge was put on a line of 12 across the zone, at right angles to those planes. As a check, the sums were repeated with lines of half as many, and with a Fourier series that is smoother from one line to the next, each time with other random shifts. That changes the given tables of Seebeck coefficients and conductivities by 5% or less, with a coefficient's size taken as at least 86 μV/K and at most 500. Any that it changes by over 5%, or doesn't give, is null, as is an axis's coefficient wherever its conductivity is. So is any mass or power factor that rests on one, or itself changes by over 10%, or whose best doping isn't settled.", "The remaining notes are on the crystal's structure and ground state.", "At its size, the gap in r²SCAN is typically 20 to 40% too narrow, by our tests, and can be under half the real one."]}, "run_times": {"this_property": ["r²SCAN+SOC single point with band energies, 4 runs (12 atoms, 60 k-points): from 16 s (bands at 36 k-points) to 36 s (bands at 90 k-points) on 16 vCPUs (AMD EPYC), summing to 1.8 min.", "r²SCAN+SOC single point with band energies, 2 runs (12 atoms, 60 k-points, bands at 208 k-points): 2.2 to 2.3 min each on 16 vCPUs (Intel Xeon).", "BoltzTraP2, band interpolation and Boltzmann transport, 3 runs (12 atoms, 16 bands): from 12 s to 23 s (both of those: 620 irreducible k-points) on 4 vCPUs (AMD EPYC), summing to 52 s.", "BoltzTraP2, band interpolation and search for valleys (12 atoms, 16 bands, 210 irreducible k-points): 5 s on 4 vCPUs (Intel Xeon).", "Together these used 1.7 vCPU-hours."]}}